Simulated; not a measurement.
{"formula": "Ni2HfAl", "space_group": "Fm-3m", "property": "surface energy and work function", "of": {"face": "(1 0 0)", "termination": "half a plane of Ni, with HfAl at 1.51 Å beneath it as cut"}, "method": {"name": "r²SCAN on a slab", "program": "dft", "known_error": "In our r²SCAN tests, work functions were 0.2 eV too low on average and up to 0.7 (37 faces of 16 crystals), and five elements' mean surface energies within 21% of measurement; compounds' are untested."}, "notes": ["The slab has no spin, so any moment that Ni would take up at the face is left out.", "The surface stress is rough: in our test on one face of a metal, it went from 0.8 to 1.9 N/m with the mesh and the thickness.", "The cut leaves half of one plane on each side, and a face that ends in a whole plane can have very different values.", "The cut breaks 21.9 Ni–Al (2.62 Å), 21.9 Ni–Hf (2.62 Å), 21.9 Ni–Ni (3.02 Å) and 11.0 Hf–Al (3.02 Å) bonds per nm², for the two new faces together.", "The slab is bare and stoichiometric. A learned potential (PET-OMat) chose its cut and starting positions, from which r²SCAN relaxed it. A reconstruction may have been missed, and no other thickness was tried.", "The values leave out spin–orbit coupling.", "The remaining notes are on the crystal's structure and ground state.", "A real form can lie above another if it is made at high pressure or temperature. DFT can also misrank two forms, as r²SCAN puts rutile above anatase, and hcp Co above bcc."], "structure": {"cell": {"a": 6.042}, "sites": [["Ni", "8c", 0.25, 0.25, 0.25], ["Hf", "4a", 0, 0, 0], ["Al", "4b", 0.5, 0.5, 0.5]], "relaxed_in": "r²SCAN", "starting_structure": "a calculated one from the Materials Project", "slab": {"atoms": 40, "thickness_A": 15.1, "surface_cell": {"a": 6.04, "b": 6.04, "gamma": 90.0}}}, "values": {"surface_energy_J_per_m2": 2.51, "work_function_eV": 4.37, "tensile_surface_stress_averaged_over_directions_N_per_m": 2.3, "outer_atoms_move_out_from_slab_middle_A": {"Ni": -0.23}}, "ground_state": {"method": "r²SCAN", "program": "dft", "energy_above_hull_meV_per_atom": 17, "magnetic_order": "none"}, "notes_on_the_results": {"notes": ["Another cut of this face gives 2.46 J/m², as the mean of its two sides.", "The remaining notes are on the crystal's structure and ground state.", "The crystal lies 17 meV per atom above another structure of this formula, one from Alexandria in space group P6_3/mmc."]}, "run_times": {"this_property": ["The learned potential PET-OMat, first guess at the structure, which DFT may not use (4 atoms): 11 s on 4 vCPUs (AMD EPYC).", "The learned potential PET-OMat, screening and relaxations of candidate slabs, 3 runs (at most 112 atoms): from 25 s (1 face) to 96 s (8 faces) on 16 vCPUs, summing to 2.6 min.", "r²SCAN relaxation in a fixed cell, 5 runs (cell with vacuum): from 17 s (16 atoms, 81 k-points, 5 steps) to 63 s (32 atoms, 45 k-points, 5 steps) on 16 vCPUs (AMD EPYC), summing to 3.2 min.", "r²SCAN single point, 5 runs: from 31 s (20 atoms, 169 k-points, cell with vacuum) to 63 s (40 atoms, 81 k-points, cell with vacuum) on 16 vCPUs (AMD EPYC), summing to 3.6 min.", "r²SCAN single point, 5 runs: from 26 s (4 atoms, 3,211 k-points) to 49 s (16 atoms, 169 k-points, cell with vacuum) on 4 vCPUs (AMD EPYC), summing to 3.3 min.", "Together these used 2.7 vCPU-hours.", "These runs were for 5 cuts of its faces together."]}}